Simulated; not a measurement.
{"formula": "PdSe2", "space_group": "Pbca", "property": "the gap and the moments in a hybrid functional", "method": {"name": "a hybrid functional, starting from the crystal as relaxed in r²SCAN", "program": "dft", "settings": {"hybrid": "r2SCAN0"}, "run_in": "r²SCAN0", "as_run": ["The DFT code calculated the crystal as relaxed in r²SCAN, with no atom moved, in r²SCAN0, which has 25% exact exchange at every range, with the rest of exchange and correlation from r²SCAN."], "in_general": "Bands and any moments are made self-consistent in the hybrid from the ground state's magnetic order, with atoms held and without spin–orbit coupling. The less a crystal screens, the more exact exchange it needs. In our tests against 125 nonmagnetic solids' measured gaps, HSE06 was mostly nearer where PBE0 gave under 5 eV, which averaged 0.5 too wide. PBE0 was nearer above. Beyond 6.5 eV both fell short. The DFT code gives the levels and the moments, and our own scripts find the band edges among them."}, "notes": ["The DFT code calculated the crystal as relaxed in r²SCAN, with no atom moved, in r²SCAN0, which has 25% exact exchange at every range, with the rest of exchange and correlation from r²SCAN."], "structure": {"cell": {"a": 5.763, "b": 5.905, "c": 8.142}, "sites": [["Pd", "4a", 0, 0, 0], ["Se", "8c", 0.1113, 0.119, 0.4111]], "relaxed_in": "r²SCAN", "starting_structure": "a measured one from the Crystallography Open Database"}, "values": {"band_gap_by_r²SCAN0_in_eV": 1.79}, "notes_on_the_results": {"notes": ["Band gap (r²SCAN0): 1.79 eV, indirect, from Γ to a point near k = (0.35, 0.44, 0.03). The least direct gap is 2.34 eV, at a point near k = (0.29, 0, 0). r²SCAN's own gap is 0.36 eV, and its least direct gap is 0.92 eV. Here k is in the reciprocal axes of the conventional cell."]}, "run_times": {"this_calculation": ["r²SCAN0 single point (12 atoms, 64 k-points): 2.6 min on 16 vCPUs (AMD EPYC).", "r²SCAN0 single point with band energies (12 atoms, 64 k-points, bands at 5 k-points): 5.7 min on 16 vCPUs (Intel Xeon).", "Together these used 2.2 vCPU-hours."]}}